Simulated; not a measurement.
{"fragment": "Zr(C2H5)Br3", "formula": "ZrC2H5Br3", "face": "D0₂₃-ZrAl₃(110)", "about": "Part of a network of reactions for the thermal atomic layer deposition of ZrAl3 on itself. The slab was cut from the crystal at rev-vdW-DF2's lattice (a = 4.007, c = 17.296 Å), and is 8.6 Å thick, with its lowest 57% of atoms held and Al outermost. In rev-vdW-DF2 it had the lowest surface energy of 26 endings of 5 low-index faces that aren't polar, each in its smallest cell, at chemical potentials midway between those of the film's equilibria with its two neighbouring solids. In rev-vdW-DF2's tests of this slab with Cl, CO and an adatom, a finer k-mesh than the energies' moved an energy of adsorption by up to 0.03 eV (1.9%), a wider cell (where the site was the same) by 0.01 eV (0.7%), and more held layers by 0.05 eV (3.6%), where the percentages are of those energies' mean size. The film is taken to be this form of the crystal, though it may grow in another, or be amorphous.", "method": "Plane-wave PAW DFT. rev-vdW-DF2 made the structures and vibrations, from starts that learned potentials proposed, and r²SCAN+rVV10, optB88-vdW and RPBE are single points on those structures. optB88-vdW is close kin to rev-vdW-DF2, so their agreement shows little, and RPBE has no dispersion, so it binds large fragments too weakly. A star marks what is adsorbed. Each fragment is alone in its cell on a clean face, where a film that grows is crowded and rough. Energies are electronic, with no zero-point energy unless they say so. The slab is Al66Zr18, with its lowest 48 atoms held, in a cell of 1.47 nm² by 25 Å, with a dipole correction. Its k-mesh is 2×2 shifted for structures and 3×3 shifted for energies, which are extrapolated from a Gaussian smearing of 0.2 eV. Each energy had a search for lower electronic states. rev-vdW-DF2's also tested for a magnet, and the other methods have spin only where it found one. Free molecules and solids were relaxed in rev-vdW-DF2 too, in cells and meshes of their own, and each method has one cutoff for them and the slab. Atoms count as bonded within 1.22 times the sum of their covalent radii plus 0.1 Å, and hollows of different stacking aren't told apart. Wavenumbers are with the slab held still, so by the reduced mass the stretch of a bond to one of its atoms is too low, by up to about half where that atom is much the lighter.", "search": "The learned potential PET-MAD relaxed 112 starts, which were made by docking it at random sites. It then tried 96 changes to the lowest. Another learned potential relaxed 144 more starts. DFT relaxed 5 of the proposed structures.", "known_errors": ["Against 9 binding energies of H, O and small molecules on Ru, Rh and Ir, derived from measurements, the mean absolute error was 0.33 eV (29% of the mean size) in rev-vdW-DF2, 0.49 (43%) in r²SCAN+rVV10, 0.33 (29%) in optB88-vdW and 0.29 (25%) in RPBE. In rev-vdW-DF2, all of them were too strong. RPBE's error is mostly that of NH₃ and two alkanes, which it binds too weakly or not at all. In rev-vdW-DF2, 7 differences between them of over 0.2 eV (0.61 on average) were 25% off, and 100% had the right sign. So rev-vdW-DF2 missed our pass mark (0.2 eV and 25%, with differences under 50% off and 85% right in sign). Trends between faces are barely tested. No measured case had a halogen, a precursor or a large ligand, or was on Mo or a compound.", "In all 26 whole reactions that were checked against tabulated enthalpies (of metal halides, carbonyls and RuO₄), all four methods put the way from the gaseous precursor to the film too far uphill, by a mean 1.6 to 1.9 eV a molecule (47% to 57% of the mean size). Their spread doesn't show this error, and how it's shared among the steps is unknown.", "A random 75 early fragments were searched again, about three times as hard and from another seed. In rev-vdW-DF2 that found a state over 0.1 eV lower (3% of a mean formation energy) in 6 of them, by at most 0.8 eV. The larger ones among them had had about 50 to 65 starts on PET-MAD, where later ones have 112."], "first_starts_that_became_something_else_on_PET-MAD": {"Zr(C2H5)Br2* + Br*": 5}, "formation_energy_eV": {"reaction": "Zr(solid) + 3 HBr(g) + 2 CH4(g) → Zr(C2H5)Br3* + 3 H2(g)", "rev-vdW-DF2": -5.24, "r²SCAN+rVV10": -5.58, "optB88-vdW": -5.47, "RPBE": -3.5, "range": "2.08 eV, 42% of their mean size (0.34 eV without RPBE)", "signs": "agree"}, "in_rev-vdW-DF2": {"bonded": "Zr to 4 Al and 1 Zr; Br to 1 Al (×3); C to 1 Al", "bonds_to_the_slab_Å": {"Zr1–Al(s)": [2.92, 3.09, 3.15, 3.17], "Zr1–Zr(s)": [3.0], "Br2–Al(s)": [2.62], "Br3–Al(s)": [2.55], "Br4–Al(s)": [2.6], "C5–Al(s)": [2.21]}, "own_bonds_Å": {"Zr1–Br2": 2.66, "Zr1–Br3": 2.73, "Zr1–Br4": 2.69, "Zr1–C5": 2.48, "Zr1–H7": 2.17, "C5–C8": 1.54}, "bader_charge_e": -1.41, "bader_charges_e": {"Zr1": 1.39, "Br2": -0.68, "Br3": -0.72, "Br4": -0.7, "C5": -0.65, "C8": 0.02}, "work_function_eV": {"clean": 4.21, "with_it": 4.17}, "d_band_centre_of_the_bonded_atoms_when_clean_eV": 1.24, "largest_move_of_a_slab_atom_Å": 0.24, "poses_and_their_eV_above_it_on_the_structures_mesh": [["Zr to 4 Al and 1 Zr; Br to 1 Al (×3); C to 1 Al", 0.0], ["Zr to 4 Al and 1 Zr; Br to 1 Al (×3); C to 1 Al", 0.02], ["Zr to 5 Al; Br to 1 Al (×3); C to 1 Al", 0.24], ["Zr to 5 Al; Br to 1 Al (×3); C to 1 Al", 0.28]], "structure_Å": "Zr1 0.00 0.00 1.55; Br2 -0.08 2.53 2.37; Br3 2.56 -0.05 2.52; Br4 -0.09 -2.54 2.45; C5 -2.42 0.07 2.12; H6 -2.87 -0.94 2.15; H7 -1.66 0.03 2.95; C8 -3.43 1.12 2.60; H9 -3.04 2.14 2.51; H10 -4.36 1.07 2.00; H11 -3.71 0.95 3.65; Zr(s) 0.24 -0.15 -1.44; Al(s) 2.72 -0.64 0.04; Al(s) 0.76 -2.63 0.00; Al(s) -2.39 0.35 -0.08; Al(s) -0.33 2.50 -0.24"}, "run_times": ["a search for a fragment's poses with the learned potential PET-MAD (95 atoms): 864 s on 16 vCPUs (AMD EPYC).", "relaxations with a learned potential, and not DFT (95 atoms): 10 s on one shared H100.", "rev-vdW-DF2 relaxation of a slab, 6 runs (84 to 95 atoms): 34 to 234 s each on 16 vCPUs (AMD EPYC, Intel Xeon).", "rev-vdW-DF2 single point on a slab, with a search for lower electronic states, 3 runs (84 to 95 atoms): 63 to 272 s each on 16 vCPUs (AMD EPYC, Intel Xeon).", "r²SCAN+rVV10 single point on a slab, with a search for lower electronic states, 2 runs (84 to 95 atoms): 99 to 115 s each on 16 vCPUs (AMD EPYC).", "optB88-vdW single point on a slab, with a search for lower electronic states, 2 runs (84 to 95 atoms): 56 to 91 s each on 16 vCPUs (AMD EPYC, Intel Xeon).", "RPBE single point on a slab, with a search for lower electronic states, 2 runs (84 to 95 atoms): 31 to 44 s each on 16 vCPUs (AMD EPYC).", "rev-vdW-DF2 force constants of an adsorbate by finite differences in the DFT code, 2 runs (95 atoms): 495 to 561 s each on 16 vCPUs (AMD EPYC, Intel Xeon)."]}